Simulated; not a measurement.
{"formula": "YbAs", "space_group": "Fm-3m", "property": "relaxed structure and ground state", "method": {"name": "r²SCAN", "program": "dft", "spin_orbit_shift_from": {"band gap": "r²SCAN+SOC", "formation energy": "r²SCAN+SOC"}, "in_general": "The crystal is relaxed with density functional theory in a plane-wave PAW code, using r²SCAN, a meta-GGA functional, with spin. DFT starts from a learned potential's guess (PET-MAD or PET-OMat) where that lies near the starting structure, and from the starting structure too where the guess goes far. A few collinear magnetic orders are tried wherever a moment survives, and the relaxation keeps the starting symmetry unless such an order lowers it. All this is at 0 K, for perfectly ordered crystals, without zero-point energy, spin–orbit coupling, a Hubbard U or long-range dispersion forces.", "caveats": ["r²SCAN binds trivalent Yb too weakly, by about 0.6 eV for each Yb atom beyond its usual error, and divalent YbCl₂ by 0.4, in our tests against measurement. It also puts Yb's filled 4f levels too high, which narrows the gap of a compound of divalent Yb or closes it."]}, "notes": ["r²SCAN binds trivalent Yb too weakly, by about 0.6 eV for each Yb atom beyond its usual error, and divalent YbCl₂ by 0.4, in our tests against measurement. It also puts Yb's filled 4f levels too high, which narrows the gap of a compound of divalent Yb or closes it."], "structure": {"cell": {"a": 5.777}, "sites": [["Yb", "4a", 0, 0, 0], ["As", "4b", 0.5, 0.5, 0.5]], "relaxed_in": "r²SCAN", "starting_structure": "a measured one from the Crystallography Open Database", "before_relaxation": {"space_group": "Fm-3m", "cell": {"a": 5.698}, "sites": [["Yb", "4a", 0, 0, 0], ["As", "4b", 0.5, 0.5, 0.5]]}}, "values": {"volume_Å3_per_atom": 24.09, "density_g_per_cm3": 8.54, "formation_energy_eV_per_atom": -1.404, "cohesive_energy_eV_per_atom": 3.85, "band_gap_eV": 0.0, "formation_energy_with_spin_orbit_eV_per_atom": -1.459, "band_gap_with_spin_orbit_eV": 0.0, "magnetic_order": "antiferromagnetic", "net_spin_moment_μB_per_formula_unit": 0.0, "largest_atomic_spin_moment_μB": 0.47}, "measured": ["Measured at an unlisted temperature: a = 5.698 Å (Wyckoff, Crystal Structures, volume 1, 1963; COD 9008770). The relaxed volume is 4.2% larger."], "notes_on_the_results": {"notes": ["Relaxed YbAs: space group Fm-3m, 2 atoms in the primitive cell, 24.09 Å³ per atom, 8.54 g/cm³", "Neighbours: Yb has 6 As at 2.89 Å [YbAs₆ octahedron]. As has 6 Yb at 2.89 Å.", "Formation energy: −1.404 eV per atom, from fcc Yb (space group Fm-3m) and black As (space group Cmce, not its usual form).", "Magnetism: antiferromagnetic, with no net moment. Spins are opposed in 2/3 of the Yb–Yb pairs at 4.08 Å and in none at 5.78 Å. The spins form alternating (100) layers, 2.9 Å apart. The moments within atomic spheres, whose radii are about 0.4 of each atom's shortest bond and so grow with it, are Yb ±0.47 μB.", "This is the lowest state found from four collinear starts. On the structure relaxed from parallel spins, rougher runs with fewer k-points give the states these energies in meV per Yb, by the share of Yb–Yb pairs that are opposed: this order (2/3 at 4.08 Å), −23; half at 4.08 Å, −12.9; parallel (0.3 μB on Yb), 0; no moments, +3.0. With each relaxed and with the full k-points, this state lies 21 meV per Yb below parallel spins.", "Band gap (r²SCAN): none, so it is a metal. The density of states at the Fermi level, averaged over about 0.1 eV, is 2.26 per eV per atom.", "In r²SCAN it is a metal with spin–orbit coupling and without it. The coupling raises the density of states at the Fermi level by 0.95 per eV per atom, to 3.21.", "Spin moments in μB with the coupling (and without it, on the same k-mesh), given without their signs, and started from the ground state's own along c: Yb 0.29 (0.47). Orbital moments aren't counted.", "In r²SCAN the coupling lowers the formation energy by 0.055 eV per atom, to −1.459."]}, "run_times": {"this_calculation": ["r²SCAN single point, 5 runs: from 2 s (2 atoms, 10×10×10 k-mesh, light settings) to 17 s (4 atoms, 500 k-points, spin-polarised, light settings) on 4 vCPUs (AMD EPYC), summing to 38 s.", "r²SCAN relaxation, 2 runs (2 atoms, spin-polarised): 41 s (12×12×12 k-mesh, 7 steps) and 51 s (16×16×16 k-mesh, 4 steps) on 4 vCPUs (AMD EPYC).", "r²SCAN relaxation (4 atoms, 2,048 k-points, spin-polarised, 4 steps): 90 s on 16 vCPUs (AMD EPYC).", "r²SCAN single point with band energies (4 atoms, 2,048 k-points, bands at 205 k-points, spin-polarised): 72 s on 16 vCPUs (AMD EPYC).", "r²SCAN single point with density of states (4 atoms, 1,372 k-points, spin-polarised): 4.0 min on 4 vCPUs (AMD EPYC).", "r²SCAN+SOC single point with density of states (4 atoms, 1,372 k-points): 2.0 min on 16 vCPUs (AMD EPYC).", "Together these used 1.7 vCPU-hours."]}}